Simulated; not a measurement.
{"material": "amorphous Sr₀.₆Hf₀.₄O₁.₄ on Si", "family": "amorphous insulators on silicon, germanium and other cubic channels", "design": {"channel": "Si", "host": "Sr", "guest": "Hf", "share": 0.4, "nitrogen": 0}, "what": "one periodic stack of amorphous Sr₀.₆Hf₀.₄O₁.₄ and Si(001), with two interfaces", "formula": "Hf18Sr27O79Si88", "method": "A stack is periodic, with two abrupt interfaces on Si(001), and has no native oxide, interlayer, hydrogen or fixed charge. The insulator has just enough extra anions to take the electrons of the faces' cut bonds. The insulator was melted and quenched between the faces by the learned potential PET-MAD, with every mass set to 25 u, under restraints that keep the channel whole, its back bonds free of anions, the anions apart and the film unpolarised. Then r²SCAN relaxed it for up to about eight steps at one k-point, with the channel's inner planes held, and lined up the two sides by the potentials at their atoms. The insulator's edges are medians over 6 cells of the glass alone, which PET-MAD quenched and r²SCAN relaxed. They are from PBE0 with 1/ε∞ of exact exchange, in one snapshot of PET-MAD's zero-point and 300 K vibrations. The channel's edges are HSE06's at r²SCAN's lattice, with the valence edge raised as spin–orbit coupling raises r²SCAN's. The code is our DFT code, but for the channel's lattice and spin–orbit shift and the glass's ε∞, which are VASP's.", "check_against_measurements": {"summary": "This method failed its check, against internal photoemission from one group on 12 channels and photoemission from seven groups on silicon. Between channels, a change in the insulator's conduction edge over the channel's valence edge was 0.68 eV off (root mean square), where 0.5 was allowed and predicting no change gives 0.70. A change of insulator was 0.69 eV off for electrons, against 0.64, and 0.87 for holes, against 0.92. Without silica, both were about twice as far off as predicting no change. Against internal photoemission, the conduction edges of insulators other than silica lay 0.5 eV too low on silicon, on average, and 0.5 eV too high on germanium. Barriers for holes were 0.7 eV too high on average, and Al₂O₃'s and HfO₂'s on silicon 0.9 to 2.3 eV too high. Nine of the alloy channels weren't compared, SiGe among them. The channel's gap, which the barrier for electrons subtracts, is unchecked, as are the density, the permittivity and the bonds.", "properties": {}}, "caveats": ["The potential feels no long-range field, and it sets where the ions near the interface end up, and so the interface's dipole. Melting eight pairs again in r²SCAN moved their mean barriers by up to 0.7 eV, and the standard errors leave that out.", "A stack has a gap if r²SCAN gives it over 0.3 eV at its one k-point. The others are averaged in, and the mean is unsound if they are the majority.", "By our own rule, a cell is partly crystallised if its cations' strongest Bragg peak is over half a perfect crystal's. Glassy ones have 0.15 to 0.4 of it, and some lie between.", "The hybrid's gaps of these glasses can miss those of real films by about 2 eV either way. Silica's is 9.9 eV against a measured 8.9 (Afanas'ev and Stesmans, 2000)."], "this_stack": {"electron_barrier_ev": 1.183, "hole_barrier_ev": 3.269, "r2scan_gap_at_one_k_point_ev": 1.206}, "mean_of_all_stacks": {"electron_barrier_ev": 1.389, "hole_barrier_ev": 3.064, "percent_with_a_gap": 100.0}, "partly_crystallised": false, "strongest_bragg_peak_of_the_cations": 0.413, "mean_atom_of_the_channel_faces": {"bonds_to_insulator_anions": 2.062, "bonds_to_insulator_cations": 0.0, "bonds_along_the_face": 0.0, "share_with_under_four_bonds": 0.0}, "largest_force_left_ev_angstrom": 0.106, "quench_ps": 14.1, "structure_from_learned_potential": {"lattice_angstrom": [[10.88, 0.0, 0.0], [0.0, 10.88, 0.0], [0.0, 0.0, 33.866]], "sites_fractional": [["Si", 0.9986, 0.035, 0.4027], ["Si", 0.225, 0.2229, 0.4048], ["Si", 0.9857, 0.4877, 0.4032], ["Si", 0.2807, 0.7771, 0.4078], ["Si", 0.4914, 0.9782, 0.3959], ["Si", 0.7796, 0.281, 0.4001], ["Si", 0.5174, 0.5317, 0.4024], ["Si", 0.7442, 0.7205, 0.4001], ["Si", 0.127, 0.3734, 0.364], ["Si", 0.3697, 0.1221, 0.3619], ["Si", 0.121, 0.8782, 0.3677], ["Si", 0.3734, 0.634, 0.3628], ["Si", 0.6221, 0.3804, 0.3632], ["Si", 0.8762, 0.1384, 0.3579], ["Si", 0.6347, 0.8671, 0.3601], ["Si", 0.8803, 0.6183, 0.359], ["Si", 0.0063, 0.2569, 0.3199], ["Si", 0.245, 0.9966, 0.3224], ["Si", 0.0037, 0.7531, 0.3228], ["Si", 0.2505, 0.5011, 0.3233], ["Si", 0.4985, 0.2502, 0.3228], ["Si", 0.7519, 0.0023, 0.3212], ["Si", 0.5014, 0.75, 0.3206], ["Si", 0.7487, 0.4982, 0.3205], ["Si", 0.125, 0.125, 0.2811], ["Si", 0.375, 0.375, 0.2811], ["Si", 0.125, 0.625, 0.2811], ["Si", 0.375, 0.875, 0.2811], ["Si", 0.625, 0.125, 0.2811], ["Si", 0.875, 0.375, 0.2811], ["Si", 0.625, 0.625, 0.2811], ["Si", 0.875, 0.875, 0.2811], ["Si", 0.0, 0.0, 0.2409], ["Si", 0.25, 0.25, 0.2409], ["Si", 0.0, 0.5, 0.2409], ["Si", 0.25, 0.75, 0.2409], ["Si", 0.5, 0.0, 0.2409], ["Si", 0.75, 0.25, 0.2409], ["Si", 0.5, 0.5, 0.2409], ["Si", 0.75, 0.75, 0.2409], ["Si", 0.125, 0.375, 0.2008], ["Si", 0.375, 0.125, 0.2008], ["Si", 0.125, 0.875, 0.2008], ["Si", 0.375, 0.625, 0.2008], ["Si", 0.625, 0.375, 0.2008], ["Si", 0.875, 0.125, 0.2008], ["Si", 0.625, 0.875, 0.2008], ["Si", 0.875, 0.625, 0.2008], ["Si", 0.0, 0.25, 0.1606], ["Si", 0.25, 0.0, 0.1606], ["Si", 0.0, 0.75, 0.1606], ["Si", 0.25, 0.5, 0.1606], ["Si", 0.5, 0.25, 0.1606], ["Si", 0.75, 0.0, 0.1606], ["Si", 0.5, 0.75, 0.1606], ["Si", 0.75, 0.5, 0.1606], ["Si", 0.125, 0.125, 0.1205], ["Si", 0.375, 0.375, 0.1205], ["Si", 0.125, 0.625, 0.1205], ["Si", 0.375, 0.875, 0.1205], ["Si", 0.625, 0.125, 0.1205], ["Si", 0.875, 0.375, 0.1205], ["Si", 0.625, 0.625, 0.1205], ["Si", 0.875, 0.875, 0.1205], ["Si", 0.0001, 0.0013, 0.0788], ["Si", 0.2517, 0.2482, 0.0781], ["Si", 0.9995, 0.4997, 0.0803], ["Si", 0.2453, 0.7564, 0.0814], ["Si", 0.4968, 0.0009, 0.0782], ["Si", 0.7535, 0.2476, 0.0819], ["Si", 0.4995, 0.5003, 0.0808], ["Si", 0.7458, 0.7523, 0.0779], ["Si", 0.1257, 0.3778, 0.0388], ["Si", 0.3672, 0.1176, 0.0356], ["Si", 0.1285, 0.8806, 0.0384], ["Si", 0.3718, 0.631, 0.0435], ["Si", 0.624, 0.3666, 0.0433], ["Si", 0.8776, 0.1321, 0.0388], ["Si", 0.6179, 0.8744, 0.0351], ["Si", 0.8707, 0.6203, 0.0397], ["Si", 0.9814, 0.2816, 0.9972], ["Si", 0.2596, 0.9796, 0.9836], ["Si", 0.0194, 0.7271, 0.0026], ["Si", 0.2355, 0.5258, 0.0021], ["Si", 0.5227, 0.2282, 0.0005], ["Si", 0.7339, 0.0235, 0.9999], ["Si", 0.4649, 0.7625, 0.9968], ["Si", 0.7572, 0.4731, 0.0018], ["O", 0.8105, 0.7426, 0.4414], ["Sr", 0.4466, 0.9398, 0.493], ["O", 0.0259, 0.6315, 0.7958], ["O", 0.1895, 0.4403, 0.7673], ["O", 0.6862, 0.512, 0.9607], ["Sr", 0.4049, 0.0749, 0.7359], ["Hf", 0.9087, 0.3224, 0.6357], ["O", 0.7165, 0.6664, 0.7453], ["O", 0.4849, 0.4802, 0.8903], ["O", 0.873, 0.3858, 0.9849], ["Hf", 0.8338, 0.3634, 0.8336], ["Sr", 0.1547, 0.5121, 0.6532], ["Sr", 0.173, 0.1397, 0.8049], ["O", 0.3545, 0.2564, 0.7844], ["O", 0.7316, 0.7091, 0.6434], ["Hf", 0.4959, 0.4922, 0.9466], ["Hf", 0.1552, 0.6297, 0.7445], ["O", 0.563, 0.0362, 0.4334], ["Hf", 0.9638, 0.9448, 0.9306], ["O", 0.4881, 0.7903, 0.8201], ["Sr", 0.5854, 0.297, 0.6479], ["O", 0.7318, 0.2161, 0.4402], ["O", 0.3062, 0.5672, 0.712], ["O", 0.5561, 0.4977, 0.6116], ["O", 0.4723, 0.3101, 0.7118], ["O", 0.0441, 0.5501, 0.4417], ["O", 0.1143, 0.124, 0.4171], ["O", 0.1131, 0.9185, 0.8104], ["O", 0.8885, 0.9213, 0.5981], ["O", 0.7939, 0.3371, 0.6809], ["Sr", 0.5157, 0.2741, 0.4571], ["O", 0.791, 0.5549, 0.8405], ["O", 0.2901, 0.2788, 0.4432], ["O", 0.3503, 0.8538, 0.9816], ["O", 0.6444, 0.07, 0.6545], ["O", 0.5028, 0.3109, 0.9606], ["O", 0.3565, 0.0015, 0.8035], ["Sr", 0.1725, 0.5042, 0.8359], ["O", 0.124, 0.7869, 0.7172], ["Hf", 0.7339, 0.0436, 0.4668], ["Hf", 0.6098, 0.677, 0.6009], ["O", 0.3239, 0.899, 0.8825], ["O", 0.4829, 0.4843, 0.7881], ["O", 0.681, 0.8856, 0.4947], ["Hf", 0.3076, 0.8392, 0.8242], ["O", 0.0178, 0.5475, 0.7119], ["Sr", 0.8091, 0.5642, 0.688], ["O", 0.9686, 0.8468, 0.5274], ["O", 0.389, 0.8829, 0.4173], ["O", 0.0669, 0.298, 0.6696], ["Sr", 0.9855, 0.9237, 0.7451], ["Sr", 0.0145, 0.3423, 0.74], ["O", 0.9605, 0.7668, 0.9605], ["Hf", 0.0383, 0.2645, 0.8953], ["Sr", 0.8997, 0.5488, 0.9214], ["Sr", 0.5719, 0.611, 0.8431], ["O", 0.5771, 0.1184, 0.5034], ["O", 0.528, 0.6187, 0.545], ["Hf", 0.667, 0.1973, 0.548], ["O", 0.9066, 0.0172, 0.6791], ["Hf", 0.8007, 0.9025, 0.5437], ["O", 0.2764, 0.701, 0.7853], ["O", 0.3142, 0.5006, 0.9618], ["Hf", 0.3684, 0.405, 0.7506], ["Sr", 0.4751, 0.6979, 0.7493], ["O", 0.1721, 0.7157, 0.8593], ["Hf", 0.3429, 0.0714, 0.8969], ["Sr", 0.4782, 0.306, 0.8404], ["Sr", 0.0153, 0.7798, 0.4612], ["Sr", 0.938, 0.7025, 0.6009], ["Sr", 0.7176, 0.1708, 0.914], ["O", 0.329, 0.4645, 0.5376], ["O", 0.9418, 0.0941, 0.8976], ["O", 0.7433, 0.731, 0.5595], ["Sr", 0.662, 0.9061, 0.7013], ["O", 0.9053, 0.9956, 0.4386], ["O", 0.2128, 0.1889, 0.8771], ["O", 0.5136, 0.2468, 0.5798], ["O", 0.5087, 0.1185, 0.8793], ["Sr", 0.4646, 0.0061, 0.6028], ["O", 0.1276, 0.6258, 0.9867], ["Hf", 0.0179, 0.7904, 0.8353], ["O", 0.6276, 0.6304, 0.4138], ["O", 0.4686, 0.4907, 0.4453], ["Sr", 0.3162, 0.7047, 0.5634], ["O", 0.6265, 0.3692, 0.5212], ["O", 0.9459, 0.4904, 0.6224], ["O", 0.4702, 0.783, 0.6122], ["O", 0.1616, 0.7013, 0.6134], ["O", 0.8142, 0.0903, 0.5172], ["O", 0.7705, 0.2418, 0.6009], ["O", 0.319, 0.9275, 0.5501], ["O", 0.8366, 0.429, 0.7746], ["Sr", 0.2419, 0.7331, 0.9265], ["O", 0.9788, 0.1501, 0.6182], ["Hf", 0.0729, 0.108, 0.6717], ["O", 0.6222, 0.0583, 0.7541], ["Sr", 0.6724, 0.2684, 0.7479], ["O", 0.2075, 0.0202, 0.6452], ["O", 0.849, 0.3392, 0.8928], ["O", 0.0027, 0.2883, 0.8302], ["O", 0.8009, 0.9875, 0.958], ["O", 0.337, 0.0746, 0.9544], ["Sr", 0.6751, 0.6382, 0.4927], ["Hf", 0.8045, 0.0598, 0.6254], ["Hf", 0.4945, 0.4357, 0.5574], ["O", 0.0382, 0.238, 0.9558], ["O", 0.9396, 0.8321, 0.8861], ["O", 0.8618, 0.803, 0.8007], ["O", 0.6315, 0.129, 0.9844], ["O", 0.8766, 0.3874, 0.4145], ["O", 0.4506, 0.8728, 0.7082], ["Hf", 0.8386, 0.6203, 0.7858], ["O", 0.1021, 0.1155, 0.7311], ["O", 0.4927, 0.682, 0.9569], ["Sr", 0.5883, 0.9912, 0.8183], ["O", 0.6929, 0.2565, 0.8248], ["Sr", 0.2535, 0.4918, 0.4687], ["Sr", 0.1107, 0.9735, 0.5763], ["Sr", 0.2815, 0.8138, 0.6668], ["O", 0.1426, 0.9495, 0.9512], ["O", 0.6775, 0.0209, 0.5768], ["O", 0.0763, 0.4435, 0.8962], ["O", 0.2428, 0.7278, 0.451]]}, "structure_after_r2scan": {"lattice_angstrom": [[10.88, 0.0, 0.0], [0.0, 10.88, 0.0], [0.0, 0.0, 33.866]], "sites_fractional": [["Si", 0.0007, 0.0346, 0.4025], ["Si", 0.2251, 0.2214, 0.4048], ["Si", 0.9855, 0.4858, 0.4033], ["Si", 0.2804, 0.7767, 0.4076], ["Si", 0.4913, 0.9778, 0.3956], ["Si", 0.7804, 0.2802, 0.4003], ["Si", 0.5178, 0.5311, 0.4023], ["Si", 0.7428, 0.7212, 0.3995], ["Si", 0.1273, 0.3724, 0.3643], ["Si", 0.3703, 0.1222, 0.362], ["Si", 0.1209, 0.8777, 0.3679], ["Si", 0.3734, 0.6334, 0.3629], ["Si", 0.6229, 0.3795, 0.3635], ["Si", 0.8766, 0.1377, 0.3582], ["Si", 0.6346, 0.868, 0.36], ["Si", 0.8801, 0.6177, 0.3594], ["Si", 0.0061, 0.2567, 0.3199], ["Si", 0.2453, 0.9964, 0.3224], ["Si", 0.0033, 0.7525, 0.3227], ["Si", 0.2503, 0.5005, 0.3231], ["Si", 0.4988, 0.2502, 0.3227], ["Si", 0.7521, 0.0025, 0.321], ["Si", 0.5013, 0.7497, 0.3205], ["Si", 0.7487, 0.4979, 0.3206], ["Si", 0.125, 0.125, 0.2811], ["Si", 0.375, 0.375, 0.2811], ["Si", 0.125, 0.625, 0.2811], ["Si", 0.375, 0.875, 0.2811], ["Si", 0.625, 0.125, 0.2811], ["Si", 0.875, 0.375, 0.2811], ["Si", 0.625, 0.625, 0.2811], ["Si", 0.875, 0.875, 0.2811], ["Si", 0.0, 0.0, 0.2409], ["Si", 0.25, 0.25, 0.2409], ["Si", 0.0, 0.5, 0.2409], ["Si", 0.25, 0.75, 0.2409], ["Si", 0.5, 0.0, 0.2409], ["Si", 0.75, 0.25, 0.2409], ["Si", 0.5, 0.5, 0.2409], ["Si", 0.75, 0.75, 0.2409], ["Si", 0.125, 0.375, 0.2008], ["Si", 0.375, 0.125, 0.2008], ["Si", 0.125, 0.875, 0.2008], ["Si", 0.375, 0.625, 0.2008], ["Si", 0.625, 0.375, 0.2008], ["Si", 0.875, 0.125, 0.2008], ["Si", 0.625, 0.875, 0.2008], ["Si", 0.875, 0.625, 0.2008], ["Si", 0.0, 0.25, 0.1606], ["Si", 0.25, 0.0, 0.1606], ["Si", 0.0, 0.75, 0.1606], ["Si", 0.25, 0.5, 0.1606], ["Si", 0.5, 0.25, 0.1606], ["Si", 0.75, 0.0, 0.1606], ["Si", 0.5, 0.75, 0.1606], ["Si", 0.75, 0.5, 0.1606], ["Si", 0.125, 0.125, 0.1205], ["Si", 0.375, 0.375, 0.1205], ["Si", 0.125, 0.625, 0.1205], ["Si", 0.375, 0.875, 0.1205], ["Si", 0.625, 0.125, 0.1205], ["Si", 0.875, 0.375, 0.1205], ["Si", 0.625, 0.625, 0.1205], ["Si", 0.875, 0.875, 0.1205], ["Si", 0.0009, 0.9996, 0.079], ["Si", 0.2537, 0.2469, 0.0783], ["Si", 0.0011, 0.4975, 0.0804], ["Si", 0.2451, 0.756, 0.0815], ["Si", 0.4976, 0.0008, 0.0783], ["Si", 0.7537, 0.2468, 0.0819], ["Si", 0.5005, 0.499, 0.0809], ["Si", 0.7472, 0.7506, 0.0783], ["Si", 0.1276, 0.375, 0.0386], ["Si", 0.368, 0.1168, 0.0353], ["Si", 0.1257, 0.8773, 0.0378], ["Si", 0.3722, 0.6289, 0.0443], ["Si", 0.6238, 0.3654, 0.0431], ["Si", 0.8777, 0.1293, 0.0392], ["Si", 0.6192, 0.8724, 0.0357], ["Si", 0.8705, 0.6168, 0.0402], ["Si", 0.9812, 0.2772, 0.9981], ["Si", 0.2564, 0.9755, 0.9867], ["Si", 0.0185, 0.7214, 0.0032], ["Si", 0.2379, 0.5246, 0.0022], ["Si", 0.5243, 0.2273, 0.0001], ["Si", 0.7349, 0.0205, 0.0004], ["Si", 0.4651, 0.7609, 0.9985], ["Si", 0.7595, 0.4702, 0.0022], ["O", 0.8087, 0.7451, 0.4411], ["Sr", 0.4438, 0.9394, 0.4917], ["O", 0.0417, 0.6085, 0.8028], ["O", 0.1836, 0.4271, 0.7674], ["O", 0.6895, 0.51, 0.9608], ["Sr", 0.3991, 0.0668, 0.7358], ["Hf", 0.9051, 0.3226, 0.6367], ["O", 0.7075, 0.6403, 0.7496], ["O", 0.4916, 0.4869, 0.8892], ["O", 0.8741, 0.3817, 0.9853], ["Hf", 0.8337, 0.3502, 0.8351], ["Sr", 0.1603, 0.5074, 0.652], ["Sr", 0.1728, 0.1275, 0.8069], ["O", 0.3551, 0.2475, 0.7859], ["O", 0.725, 0.7136, 0.6439], ["Hf", 0.5008, 0.4926, 0.946], ["Hf", 0.1533, 0.6161, 0.748], ["O", 0.5632, 0.0343, 0.4336], ["Hf", 0.9651, 0.9314, 0.9307], ["O", 0.4888, 0.7811, 0.8196], ["Sr", 0.5825, 0.2898, 0.6484], ["O", 0.7323, 0.2136, 0.4406], ["O", 0.2957, 0.549, 0.7119], ["O", 0.5576, 0.4963, 0.6125], ["O", 0.4647, 0.2995, 0.711], ["O", 0.0434, 0.5483, 0.4422], ["O", 0.1148, 0.1231, 0.4184], ["O", 0.1169, 0.9042, 0.8104], ["O", 0.8911, 0.9226, 0.5974], ["O", 0.7898, 0.3321, 0.681], ["Sr", 0.515, 0.2713, 0.4557], ["O", 0.8085, 0.539, 0.8396], ["O", 0.2896, 0.2771, 0.4437], ["O", 0.3522, 0.8519, 0.9829], ["O", 0.6437, 0.0667, 0.6544], ["O", 0.5049, 0.31, 0.9599], ["O", 0.3554, 0.9918, 0.8028], ["Sr", 0.1844, 0.4884, 0.8399], ["O", 0.121, 0.7595, 0.7134], ["Hf", 0.7358, 0.0404, 0.4656], ["Hf", 0.607, 0.6758, 0.6004], ["O", 0.3292, 0.8964, 0.8827], ["O", 0.478, 0.4743, 0.7868], ["O", 0.6786, 0.8839, 0.4951], ["Hf", 0.3096, 0.8301, 0.8252], ["O", 0.9698, 0.557, 0.7302], ["Sr", 0.7871, 0.5591, 0.6875], ["O", 0.9667, 0.8453, 0.5272], ["O", 0.3887, 0.8831, 0.4173], ["O", 0.0624, 0.2982, 0.6713], ["Sr", 0.9957, 0.9085, 0.7439], ["Sr", 0.0079, 0.326, 0.7425], ["O", 0.9557, 0.7593, 0.9614], ["Hf", 0.0363, 0.2536, 0.8965], ["Sr", 0.8992, 0.544, 0.9195], ["Sr", 0.5903, 0.6017, 0.8374], ["O", 0.5727, 0.1169, 0.5039], ["O", 0.5271, 0.6162, 0.5452], ["Hf", 0.6642, 0.1956, 0.5473], ["O", 0.9074, 0.0148, 0.6786], ["Hf", 0.7986, 0.901, 0.5433], ["O", 0.2756, 0.6982, 0.7828], ["O", 0.3179, 0.4991, 0.962], ["Hf", 0.3633, 0.3925, 0.7506], ["Sr", 0.473, 0.6902, 0.7487], ["O", 0.1864, 0.7074, 0.8596], ["Hf", 0.3394, 0.0671, 0.8994], ["Sr", 0.4734, 0.3033, 0.8442], ["Sr", 0.0149, 0.7771, 0.4601], ["Sr", 0.9378, 0.7044, 0.6019], ["Sr", 0.7167, 0.1615, 0.9144], ["O", 0.3279, 0.4616, 0.5388], ["O", 0.9439, 0.0808, 0.8972], ["O", 0.7432, 0.7294, 0.5602], ["Sr", 0.6604, 0.9078, 0.702], ["O", 0.9071, 0.995, 0.4389], ["O", 0.2133, 0.1848, 0.8775], ["O", 0.5119, 0.2446, 0.5805], ["O", 0.5041, 0.1151, 0.8816], ["Sr", 0.4607, 0.0041, 0.6018], ["O", 0.1304, 0.6248, 0.9867], ["Hf", 0.0235, 0.772, 0.8351], ["O", 0.6263, 0.6316, 0.4141], ["O", 0.4695, 0.4893, 0.4455], ["Sr", 0.3133, 0.7033, 0.5614], ["O", 0.6257, 0.3667, 0.5219], ["O", 0.9421, 0.4944, 0.6279], ["O", 0.4653, 0.7802, 0.6108], ["O", 0.1636, 0.6884, 0.6129], ["O", 0.8114, 0.0884, 0.517], ["O", 0.7696, 0.2414, 0.6009], ["O", 0.315, 0.9276, 0.5498], ["O", 0.8294, 0.3994, 0.7758], ["Sr", 0.2518, 0.7305, 0.9275], ["O", 0.9786, 0.1518, 0.6181], ["Hf", 0.0715, 0.1056, 0.6712], ["O", 0.6159, 0.0538, 0.7548], ["Sr", 0.6605, 0.2656, 0.7516], ["O", 0.204, 0.0167, 0.6439], ["O", 0.8508, 0.3268, 0.8945], ["O", 0.0019, 0.2733, 0.8309], ["O", 0.8029, 0.9823, 0.9586], ["O", 0.3318, 0.0712, 0.9561], ["Sr", 0.6721, 0.6413, 0.4912], ["Hf", 0.8034, 0.0588, 0.6249], ["Hf", 0.4941, 0.4338, 0.5579], ["O", 0.0365, 0.2298, 0.9567], ["O", 0.9451, 0.8143, 0.886], ["O", 0.884, 0.7812, 0.7939], ["O", 0.6323, 0.1259, 0.9845], ["O", 0.8769, 0.3859, 0.4156], ["O", 0.4484, 0.8666, 0.707], ["Hf", 0.8592, 0.5943, 0.7797], ["O", 0.1062, 0.1063, 0.7302], ["O", 0.4944, 0.6803, 0.9586], ["Sr", 0.5766, 0.9918, 0.8201], ["O", 0.6843, 0.2492, 0.8285], ["Sr", 0.2529, 0.4895, 0.4674], ["Sr", 0.1064, 0.9847, 0.5723], ["Sr", 0.2789, 0.8088, 0.6652], ["O", 0.1423, 0.9406, 0.9512], ["O", 0.6772, 0.018, 0.5771], ["O", 0.076, 0.4327, 0.897], ["O", 0.2442, 0.7281, 0.4514]]}, "definitions": "The barrier for holes is the channel's valence edge less the insulator's, and that for electrons is the insulator's conduction edge less the channel's. By our own rule, the glass's valence edge passes over one filled level for every 20 anions, which in oxides usually puts it 0.2 to 0.7 eV under the highest, and with nitrogen can put it further. Its conduction edge passes over up to as many empty levels that are spread over fewer than ten atoms.", "run_times": ["r²SCAN and HSE06 on the channel's crystal in our DFT code (8 atoms): 26 s on 16 vCPUs (Intel Xeon).", "melt, quench and vibrations of the glass with PET-MAD, 6 runs (101 atoms): 1,459 to 1,551 s each on 4 vCPUs (AMD EPYC).", "r²SCAN relaxation of the glass in our DFT code, 6 runs (101 atoms): 190 to 636 s each on 16 vCPUs (AMD EPYC, Intel Xeon).", "levels of the glass in our DFT code, once with HSE06 and twice with dielectric-dependent PBE0, 6 runs (101 atoms): 449 to 887 s each on 16 vCPUs (AMD EPYC, Intel Xeon).", "melt and quench of the insulator on the channel with PET-MAD, 10 runs (212 atoms): 566 to 1,265 s each on 16 vCPUs (AMD EPYC, Intel Xeon).", "r²SCAN relaxation of the stack in our DFT code, 10 runs (212 atoms): 195 to 474 s each on 16 vCPUs (AMD EPYC, Intel Xeon)."]}